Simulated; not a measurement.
{"formula": "Ba2InP2", "space_group": "Cmc2_1", "property": "relaxed structure and formation energy", "method": {"name": "r²SCAN+rVV10", "program": "dft"}, "notes": ["A learned potential took the relaxation's first steps, and DFT finished it. No distortion of lower symmetry was looked for, except any that an order of spins or orbitals brings, so the crystal may be unstable against one.", "The hull is built from a list of measured and predicted phases of these elements, in the same method. Most of those were relaxed by a learned potential and then loosely by DFT, which in a few left the potential's cell as it was.", "The states at the Fermi level are averaged over about 0.1 eV.", "A label such as Ba1 counts that element's sites, in the structure's order.", "The formation energy is relative to bcc Ba, fcc In and black P (measured enthalpies usually start from red P or else from white P, which lies higher).", "Our list of phases has no other structure of this formula, so none was compared."], "structure": {"cell": {"a": 4.315, "b": 16.432, "c": 8.984}, "sites": [["Ba", "4a", 0, 0.0465, 0], ["Ba", "4a", 0, 0.1896, 0.37], ["In", "4a", 0, 0.4015, 0.1659], ["P", "4a", 0, 0.1833, 0.7396], ["P", "4a", 0, 0.4562, 0.7857]], "relaxed_in": "r²SCAN+rVV10", "before_relaxation": {"source": "a calculated one from the Alexandria database", "space_group": "Cmc2_1", "cell": {"a": 4.383, "b": 16.692, "c": 8.988}, "sites": [["Ba", "4a", 0, 0.0458, 0], ["Ba", "4a", 0, 0.1918, 0.3718], ["In", "4a", 0, 0.4031, 0.1654], ["P", "4a", 0, 0.1817, 0.7406], ["P", "4a", 0, 0.4547, 0.7898]]}}, "values": {"formation_energy_eV_per_atom": -0.999, "energy_above_hull_meV_per_atom": 104, "cohesive_energy_eV_per_atom": 3.84, "band_gap_eV": 0.0, "states_at_fermi_level_per_eV_per_atom": 0.22, "unenhanced_sommerfeld_coefficient_mJ_per_K2_per_mol_of_atoms": 0.51, "density_g_per_cm3": 4.71, "volume_Å3_per_atom": 31.85, "magnetic_order": "none", "dimensions_of_bonding": 3, "is_polar": true, "nearest_neighbours_Å": {"In–P": 2.57, "Ba–P": 3.22}, "neighbours": {"Ba1": "5 P (1 at 3.24, 2 at 3.25 and 2 at 3.35 Å) [distorted BaP₅ square pyramid]", "Ba2": "5 P (2 at 3.22, 2 at 3.31 and 1 at 3.32 Å) [BaP₅ square pyramid]", "In": "3 P (1 at 2.57 and 2 at 2.65 Å) [InP₃ trigonal pyramid]", "P1": "2 In at 2.65 Å (109° apart) and 4 Ba (2 at 3.22, 1 at 3.24 and 1 at 3.32 Å)", "P2": "1 In at 2.57 Å and 6 Ba (2 at 3.25, 2 at 3.31 and 2 at 3.35 Å)"}, "shortest_distances_of_other_pairs_Å": {"Ba–In": 3.54}, "lowest_mixture_of_other_formulas": [{"formula": "Ba3InP3", "space_group": "Pnma", "share_of_atoms": 0.7, "formation_energy_eV_per_atom": -1.162, "structure_is_by_analogy": true}, {"formula": "BaInP", "space_group": "Pnma", "share_of_atoms": 0.3, "formation_energy_eV_per_atom": -0.967, "structure_is_from": "Alexandria"}], "energy_above_that_mixture_meV_per_atom": 104}, "notes_on_the_results": {"notes": ["Through its 5 P, Ba1 shares edges with 6 Ba and 2 In, and corners with 11 Ba (Ba–P–Ba 101 to 152°) and 2 In. Through its 5 P, Ba2 shares edges with 4 Ba and 1 In, and corners with 11 Ba (Ba–P–Ba 101 to 138°) and 6 In. Through its 3 P, In shares edges with 3 Ba, and corners with 8 Ba and 2 In (In–P–In 109°).", "No moments survive from a start with parallel spins.", "It has no gap, as the valence and conduction bands overlap, by at least 0.51 eV."], "on_the_method": {"known_error": "On compounds with a large volume per atom in our tests, it missed measured formation enthalpies by 0.06 eV per atom and volumes by 1.7% on average. Its competing phases and elements may have used any of our builds. Put on one zero, their energies agreed within 0.13 meV per atom in nine of ten, but about one magnetic run in fifty ended in another state."}}, "run_times": {"relaxation_and_ground_state": ["The learned potential PET-MAD, first guess at the structure, which DFT may not use (10 atoms): 13 s on 4 vCPUs (AMD EPYC).", "r²SCAN+rVV10 single point, 2 runs (10 atoms): 11 s (120 k-points, light settings) and 37 s (48 k-points, spin-polarised) on 4 vCPUs (Intel Xeon).", "r²SCAN+rVV10 single point, 2 runs (10 atoms): 8 s (120 k-points, spin-polarised, light settings) and 11 s (270 k-points) on 16 vCPUs (AMD EPYC).", "r²SCAN+rVV10 relaxation (10 atoms, 108 k-points, 6 steps): 12 s on 16 vCPUs (AMD EPYC).", "r²SCAN+rVV10 single point with band energies, 3 runs (10 atoms, 160 k-points): from 9 s (bands at 38 k-points) to 27 s (bands at 447 k-points) on 16 vCPUs (AMD EPYC), summing to 55 s.", "r²SCAN+rVV10 single point with band energies (10 atoms, 160 k-points, bands at 10 k-points): 21 s on 4 vCPUs (Intel Xeon).", "Together these used 28 vCPU-minutes."]}}